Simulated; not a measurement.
{"formula": "RbI", "space_group": "Fm-3m", "property": "relaxed structure and formation energy", "method": {"name": "r²SCAN+rVV10", "program": "our DFT code", "known_error": "On compounds with a large volume per atom in our tests, it missed measured formation enthalpies by 0.06 eV per atom and volumes by 1.7% on average. Its competing phases and elements may have used one too. Put on one zero, their energies agreed within 0.13 meV per atom in nine of ten, but about one magnetic run in fifty ended in another state."}, "notes": ["A learned potential took the relaxation's first steps, and DFT finished it. No distortion of lower symmetry was looked for, except any that an order of spins or orbitals brings, so the crystal may be unstable against one.", "The values with spin–orbit coupling rest on a further run, with no atom moved. All the others leave it out. In our tests on six compounds, our DFT code and VASP differed by 0.01 eV per atom on average in the coupling's effect on the formation energy.", "The hull is built from a list of measured and predicted phases of these elements, in the same method. Most of those were relaxed by a learned potential and then loosely by DFT, which in a few left the potential's cell as it was.", "The formation energy is relative to bcc Rb and solid I₂.", "The gap of a halide in r²SCAN+rVV10 is typically 25 to 35% too narrow, by our tests.", "With spin–orbit coupling a gap in r²SCAN+rVV10 is usually too narrow, so it needn't be nearer the real one than the gap without."], "values": {"formation_energy_eV_per_atom": -1.711, "energy_above_hull_meV_per_atom": 0, "cohesive_energy_eV_per_atom": 2.85, "band_gap_eV": 4.43, "gap_is_direct": true, "least_direct_gap_eV": 4.43, "density_g_per_cm3": 3.62, "volume_Å3_per_atom": 48.67, "magnetic_order": "none", "formation_energy_with_spin_orbit_eV_per_atom": -1.697, "band_gap_with_spin_orbit_eV": 4.12, "least_direct_gap_with_spin_orbit_eV": 4.12, "dimensions_of_bonding": 3, "is_polar": false, "nearest_neighbours_Å": {"Rb–I": 3.65}, "neighbours": {"Rb": "6 I at 3.65 Å [RbI₆ octahedron]", "I": "6 Rb at 3.65 Å"}, "lowest_mixture_of_other_formulas": [{"formula": "Rb6I5", "space_group": "C2/m", "share_of_atoms": 0.846, "formation_energy_eV_per_atom": -1.523, "structure_is_from": "Alexandria"}, {"formula": "RbI3", "space_group": "Pnma", "share_of_atoms": 0.154, "formation_energy_eV_per_atom": -0.905, "structure_is_from": "the Materials Project"}], "energy_above_that_mixture_meV_per_atom": -283}, "measured": ["Measured at an unlisted temperature: a = 7.342 Å (Wyckoff, Crystal Structures, volume 1, 1963; COD 9008710). The relaxed volume is 1.6% smaller.", "The measured enthalpy of formation is −1.713 eV per atom, at 298 K, taken here to be of the form with space group Fm-3m (quoted by Brewer, UCRL-9952, 1961).", "The measured band gap is 6.2 eV, at 300 K, taken here to be of the form with space group Fm-3m (quoted by Mishra and Makov, Materials, 2022).", "The measured optical gap is 5.7 eV, at an unstated temperature, from the lowest absorption peak, taken here to be of the form with space group Fm-3m (quoted by Onishi and Fu, arXiv:2406.06783, 2024).", "The measured electron mass is 0.365 mₑ, the bare band mass, the polaron's being 0.72 (quoted on the web site ucl.ac.uk).", "The measured bulk modulus is 11 GPa, at room temperature (assessed by Solovyeva and von Lilienfeld, arXiv:1605.08080, 2016).", "The measured isotropic shear modulus is 5.03 GPa (quoted by Toher et al., arXiv:1611.05714, 2016).", "The measured isotropic Poisson's ratio is 0.303 (quoted by Toher et al., arXiv:1611.05714, 2016).", "The measured longitudinal speed of sound is 2.25 km/s, at 298 K (quoted by Belomestnykh, 2004).", "The measured transverse speed of sound is 1.2 km/s, at 298 K (quoted by Belomestnykh, 2004).", "The measured Debye temperature is 108 K, from elastic constants at 4.2 K (Lewis et al., Physical Review, 1967).", "The measured melting point is 920 K (quoted by Sangster and Pelton, Journal of Physical and Chemical Reference Data, 1987).", "The measured heat capacity is 26.25 J/(K·mol of atoms), at 300 K (quoted by Nath et al., arXiv:1603.06924, 2016).", "The measured standard entropy is 59.2 J/(K·mol of atoms), at 298 K (quoted by the CRC Handbook of Chemistry and Physics, 2000).", "The measured linear thermal expansion is 41.5 × 10⁻⁶/K, at room temperature (quoted by Li, Journal of Physical and Chemical Reference Data, 1976).", "The measured thermal conductivity of the lattice is 2.3 W/(m K), at 300 K (quoted by Toher et al., arXiv:1407.7789, 2014).", "The measured highest infrared-active phonon that isn't an LO mode is 76 cm⁻¹, by far-infrared transmission, on a film (Fuller, thesis, 1965).", "The measured static permittivity is 4.55, at 4.2 K (quoted by Li, Journal of Physical and Chemical Reference Data, 1976).", "The measured electronic permittivity is 2.59 (quoted by Onishi and Fu, arXiv:2406.06783, 2024).", "The measured refractive index is 1.647, for light of 589.3 nm (quoted by Nezamabadi et al., European Journal of Mineralogy, 2025).", "The measured elastic constants are C₁₁ = 25.8 GPa, C₁₂ = 3.4 GPa and C₄₄ = 2.78 GPa, on a single crystal (quoted by Wang et al., RSC Advances, 2016).", "A measured enthalpy of formation is usually for about 298 K, and from the elements in their standard states. It includes zero-point motion and the heat that the compound and its elements take up from 0 K, which a calculated formation energy leaves out.", "A measured gap includes the effects of vibrations and of spin–orbit coupling, which usually narrow it, and an optical one is lower again by the exciton's binding. Where the gap is indirect, a value that isn't said to be direct or indirect may be the lowest direct gap.", "Measured: band gap 6.1 eV (rocksalt).", "Measured: band gap 5.8 eV.", "Measured: band gap 6.37 eV.", "Measured: cohesive energy 124.6 kcal/mol.", "Measured: cohesive energy 123.6 kcal/mol.", "Measured: density 3.551 g/cm³ (rock salt, single crystal, 295 K, X-ray).", "Measured: density 3.564 g/cm³ (NaCl structure, 298 K, X-ray density, X-ray diffraction).", "Measured: density 3.55 g/cm³ (cubic, 298 K).", "Measured: formation enthalpy -80.6 kcal/mol (single crystal, 298 K).", "Measured: formation enthalpy -333.9 kJ/mol (B1, 298.15 K).", "Measured: formation enthalpy -330 kJ/mol (298 K, thermochemical table).", "Measured: optical gap 5.7 eV (lowest absorption peak).", "Measured: volume 49.21 Å³/atom (diffraction)."], "structure": {"cell": {"a": 7.302}, "sites": [["Rb", "4a", 0, 0, 0], ["I", "4b", 0.5, 0.5, 0.5]], "relaxed_in": "r²SCAN+rVV10", "before_relaxation": {"source": "a measured one from the Crystallography Open Database", "space_group": "Fm-3m", "cell": {"a": 7.342}, "sites": [["Rb", "4a", 0, 0, 0], ["I", "4b", 0.5, 0.5, 0.5]]}}, "notes_on_the_results": {"notes": ["Another structure of this formula, one from the Materials Project in space group Pm-3m, lies 2 meV per atom above the crystal, which counts as a tie, and its volume is about 15% smaller.", "The relaxed crystal is itself among the listed phases, one from the Materials Project, and the Materials Project or the COD lists a sample in its space group.", "No moments survive from a start with parallel spins.", "The band gap is direct, at Γ.", "The temperature of 300 K that is given for the measured band gap is doubtful. The paper that quotes that gap has it only as the heading of a column, which also lists two silver halides' gaps at about the values that optical absorption gives at 4.2 K (Joesten, thesis, 1966)."]}, "run_times": {"relaxation_and_ground_state": ["The learned potential PET-MAD, first guess at the structure, which DFT may not use (2 atoms): 16 s on 4 vCPUs (AMD EPYC).", "Our DFT code, r²SCAN+rVV10 single point, 2 runs (2 atoms): 4 s (4×4×4 k-mesh) and 8 s (5×5×5 k-mesh, spin-polarised) on 4 vCPUs (Intel Xeon).", "Our DFT code, r²SCAN+rVV10 relaxation, 2 runs (2 atoms): 3 s (7×7×7 k-mesh, 2 steps) and 8 s (5×5×5 k-mesh, 5 steps) on 4 vCPUs (Intel Xeon).", "Our DFT code, r²SCAN+rVV10 single point with band energies, 2 runs (2 atoms, 5×5×5 k-mesh): 3 s (bands at 2 k-points) and 5 s (bands at 29 k-points) on 4 vCPUs (Intel Xeon 6975P-C).", "Our DFT code, r²SCAN+rVV10+SOC single point with band energies, 2 runs (2 atoms, 4×4×4 k-mesh): 4 s (bands at 7 k-points) and 4 s (with a search for the band edges over many further k-points) on 4 vCPUs (Intel Xeon 6975P-C).", "Together these used 3.7 vCPU-minutes."]}}